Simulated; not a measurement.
{"formula": "BeSnAs2", "space_group": "I-42d", "property": "point defect", "of": {"defect": "C on As's site"}, "method": {"name": "r²SCAN supercell at one k-point, searched from several starting structures in PBEsol, corrected for its size, and set against HSE06's band edges", "program": "VASP 6.6.1, with our DFT code for the band edges and the permittivity, and pydefect 0.10.1 for the correction", "known_error": "Twenty-four acceptors' levels were 0.26 eV from measured ones on average, and mostly too deep; formation energies were 0.5 eV off for Schottky and Frenkel pairs, nearly all in halides, and a like calculation of neutral oxygen vacancies was 0.8 eV off."}, "notes": ["Charges from +1 to −1 were calculated, in a supercell of 48 atoms whose images lie 10.5 Å apart. There, at one mean-value k-point, away from Γ, VASP relaxed seven defect structures with PBEsol, and then, with r²SCAN, the best at each charge that the defect held. A relaxation stops, often at its first step in the second functional, once it is predicted to gain under 4 meV more in the first or 8 meV in the second, and that gain is counted. One that runs out of steps may have up to 50 meV left. The size correction (after Kumagai and Oba) uses a static permittivity of 13.2 to 13.3 by axis.", "Only the nearest neighbours are listed, so longer bonds may be left out.", "The remaining notes are on the crystal's structure and ground state.", "With spin–orbit coupling a gap in r²SCAN is usually too narrow, so it needn't be nearer the real one than the gap without."], "caution": "Some of these results are doubtful; see the notes after them.", "structure": {"cell": {"a": 5.613, "c": 11.295}, "sites": [["Be", "4a", 0, 0, 0], ["Sn", "4b", 0, 0, 0.5], ["As", "8d", 0.1974, 0.25, 0.125]], "relaxed_in": "r²SCAN", "starting_structure": "a calculated one from the Materials Project"}, "values": {"host_band_gap_eV": 1.33, "stable_charges": [0, -1], "transition_levels": [{"charges": "0/-1", "above_valence_band_eV": 0.03, "below_conduction_band_eV": 1.31, "kind": "shallow acceptor"}], "formation_energy_with_fermi_level_at_valence_band_top_eV": {"0": 2.85, "-1": 2.88}, "formation_energy_with_fermi_level_in_mid_gap_eV": 2.21, "growth_for_these_energies": {"favours_the_defect": "most", "chemical_potentials_from_elements_at_0_K_eV": {"C": 0.0, "As": -0.29}, "in_equilibrium_with": ["elemental C", "elemental Sn", "solid Be₂C from the Materials Project"]}}, "ground_state": {"method": "r²SCAN", "program": "our DFT code", "energy_above_hull_meV_per_atom": 0, "magnetic_order": "none"}, "notes_on_the_results": {"notes": ["Aligned by the mean electrostatic potential, HSE06's valence-band top lies 0.19 eV below r²SCAN's, and its conduction-band bottom 0.16 eV above r²SCAN's, whose gap is 0.98 eV with the supercell's settings. These values leave out spin–orbit coupling, which narrows the ground state's gap by 0.11 eV. Unless it is said below, a deep level stays put while those edges move, so its depth changes by that edge's shift.", "The level (0/−1) is shallow: no deeper state of its hole was found by a search that began in PBEsol, and a hydrogen-like model with a calculated band mass of 0.38 free-electron masses binds it by roughly 0.029 eV.", "At a charge of −1, it has 2 Be at 1.83 Å and 2 Sn at 2.21 Å, where As had 2 Be at 2.28 Å and 2 Sn at 2.62 Å.", "With the Fermi level at the valence-band top, the formation energy is 4.19 eV at a charge of +1. By these runs that charge is never stable, and in a larger cell the defect may not keep it.", "The remaining notes are on the crystal's structure and ground state.", "At its size, the gap in r²SCAN is typically 20 to 40% too narrow, by our tests, and can be under half the real one."]}, "run_times": {"this_property": ["Our DFT code, r²SCAN single point (8 atoms, 75 k-points): 9 s on 4 vCPUs (Intel Xeon Platinum 8375C).", "Our DFT code, HSE06 single point with band energies, 2 runs (8 atoms, 75 k-points, bands at 1 k-point): 29 s each on 16 vCPUs.", "Our DFT code, r²SCAN single point with band energies (8 atoms, 5×5×5 k-mesh, bands at 4 k-points): 6 s on 4 vCPUs (AMD EPYC).", "Our DFT code, r²SCAN DFPT Γ-point phonons, permittivity and Born charges with their ground state (8 atoms, 147 k-points, 8×8×8 k-mesh for the density and further k-points of its own for the field's response): 5.8 min on 4 vCPUs (Intel Xeon Platinum 8375C).", "pydefect, finite-size charge corrections, 6 runs: 2 s each on 4 vCPUs (AMD EPYC), summing to 12 s.", "Its runs, timed or not, include those on the perfect crystal, and any on an element, but not those behind its hull of competing phases."]}}